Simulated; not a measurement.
{"formula": "Mg2SnS4", "space_group": "Pnma", "property": "point defect", "of": {"defect": "Li on Mg's site", "site": ["Mg", "4c", 0.2306, 0.25, 0.4987]}, "method": {"name": "DD-RSH-CAM supercell at one k-point, with the atoms held where r²SCAN left them after a search in PBEsol, and corrected for its size", "program": "VASP 6.6.1, with our DFT code for the band gap and the permittivities, and pydefect 0.10.1 for the correction", "known_error": "Four deep acceptors' levels were 0.4 to 1.2 eV deeper than measured."}, "notes": ["VASP then ran DD-RSH-CAM on three of the defect's structures and on the perfect cell, with the atoms held. Those are the states that were stable in r²SCAN or might become so, and the hybrid hasn't tested any other charge. The valence-band top is the perfect cell's highest level, moved by r²SCAN's step from its k-point to the true top, and the gap of 3.9 eV is DD-RSH-CAM's by our DFT code. These values leave out spin–orbit coupling, which hardly changes the ground state's gap. DD-RSH-CAM's share of exact exchange falls from 100% at short range to 20% at long range, which is the inverse of the crystal's electronic permittivity, and is half way between at 0.4 Å.", "This Li has no valence electron left to give once the defect's charge is −1, so at +1 the further holes are on the host's atoms. Only the nearest neighbours are listed, so longer bonds may be left out.", "The remaining notes are on the crystal's structure and ground state.", "The gap in r²SCAN is typically 20 to 30% too narrow, by our tests."], "values": {"host_band_gap_eV": 3.89, "stable_charges": [1, -1], "transition_levels": [{"charges": "+1/-1", "above_valence_band_eV": 1.3, "below_conduction_band_eV": 2.59}]}, "structure": {"cell": {"a": 13.011, "b": 7.541, "c": 6.242}, "sites": [["Mg", "4a", 0, 0, 0], ["Mg", "4c", 0.2306, 0.25, 0.4987], ["Sn", "4c", 0.41, 0.25, 0.9247], ["S", "4c", 0.0752, 0.25, 0.7511], ["S", "4c", 0.4078, 0.25, 0.3036], ["S", "8d", 0.1683, 0.5041, 0.2428]], "relaxed_in": "r²SCAN", "starting_structure": "a calculated one from the Materials Project"}, "ground_state": {"method": "r²SCAN", "program": "our DFT code", "energy_above_hull_meV_per_atom": 10, "magnetic_order": "none"}, "notes_on_the_results": {"notes": ["Charges from +3 to −1 were calculated, in a supercell of 56 atoms whose images lie 9.8 Å apart. There, at one mean-value k-point, away from Γ, VASP relaxed 17 defect structures with PBEsol, and then, with r²SCAN, the best at each charge that the defect held. A relaxation stops, often at its first step in the second functional, once it is predicted to gain under 4 meV more in the first or 8 meV in the second, and that gain is counted. One that runs out of steps may have up to 50 meV left. The size correction (after Kumagai and Oba) uses a static permittivity of 9.5 to 10.8 by axis. Of two sites it is on the one that is lowest at a charge of −1, by 0.10 eV in PBEsol. Its other charges were started only there, and on another site its levels may differ.", "As the Fermi level rises through the gap, the defect's charge goes from +1 to −1. (+1/−1) lies 1.30 eV above the valence-band top and 2.59 eV below the conduction-band bottom. It takes more than one electron at once (negative U), and there the charge 0 lies 0.53 eV higher.", "Counting from the valence-band top, the study from r²SCAN's energies, in HSE06's gap of 3.2 eV, has (+1/−1) at 0.79 eV. That puts (+1/−1) 2.45 eV below HSE06's conduction-band bottom.", "At a charge of −1, it has 6 S at 2.56 to 2.91 Å, where Mg had 6 S at 2.56 to 2.74 Å. At a charge of +1, it has 5 S at 2.38 to 2.61 Å, where Mg had 6 S at 2.56 to 2.74 Å (of which 1 S is now 3.12 Å away), and lies 0.6 Å off the site, and 2 S atoms have moved 0.9 to 1.0 Å off their sites, and two S have formed a bond of 2.07 Å."]}, "run_times": {"this_property": ["Our DFT code, r²SCAN DFPT permittivity and Born charges with their ground state (28 atoms, 24 k-points, further k-points of its own for the field's response): 74 s on 16 vCPUs (AMD EPYC).", "Our DFT code, RPA@r²SCAN dielectric matrix at one q-point with its ground state (28 atoms, 2 k-points, 2,555 empty bands, 100 eV screening cutoff): 3.7 min on 16 vCPUs (Intel Xeon).", "Our DFT code, DD-RSH-CAM single point (28 atoms, 18 k-points): 2.1 min on 32 vCPUs (Intel Xeon).", "Our DFT code, r²SCAN single point (28 atoms, 18 k-points): 11 s on 4 vCPUs (AMD EPYC).", "Our DFT code, HSE06 single point (28 atoms, 18 k-points): 98 s on 32 vCPUs (Intel Xeon).", "Our DFT code, r²SCAN single point with band energies (28 atoms, 32 k-points, bands at 4 k-points): 16 s on 4 vCPUs (AMD EPYC).", "Our DFT code, r²SCAN DFPT Γ-point phonons, permittivity and Born charges with their ground state (28 atoms, 24 k-points, further k-points of its own for the field's response): 2.8 min on 16 vCPUs (AMD EPYC).", "pydefect, finite-size charge corrections, 27 runs: 2 to 3 s each on 4 vCPUs, summing to 59 s.", "Its runs, timed or not, include those on the perfect crystal, and the semilocal search for the defect's structures."]}}